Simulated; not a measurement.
{"formula": "MgPu2Br6", "space_group": "C2/m", "property": "refractive index and optical absorption", "method": {"name": "r²SCAN+rVV10 by independent particles, moved to HSE06's gap, without excitons, local fields, phonons or spin–orbit coupling", "program": "dft", "known_error": "We have no test on magnets, and in our tests on 54 other crystals with direct gaps over 1.2 eV, it missed the refractive index measured below the gap by 3% on average."}, "notes": ["Spin–orbit coupling, which is left out, splits a partly filled f shell, and may change the gap and this spectrum markedly.", "The onsets share the error of HSE06's gap. We have no test on such magnets, and in our tests on four magnetic dioxides of actinides HSE06 missed the measured gap by 0.3 eV on average.", "Coordinates of k are in the reciprocal axes of the conventional cell.", "The remaining notes are on the crystal's structure and ground state.", "A partly filled 5f shell has several states in r²SCAN, and a calculation can end in one that is up to 0.1 eV per atom above the lowest, with another gap and another ranking of the magnetic orders. In our tests, r²SCAN put plutonium's dihalides, Pu₂Cl₅ and Pu₂Br₅ 50 to 150 meV per atom below mixtures of the metal and the trihalide. That is doubtful, since a study of the phase diagram of Pu and PuCl₃ found no lower chloride (Los Alamos report LADC-5728).", "r²SCAN puts the filled 5f levels of plutonium too high and the empty ones too low, so the real gap may be much wider than r²SCAN's, as it was by 1.5 to 2 eV in our tests of three dioxides.", "The ground state's two gaps alone don't show whether spin–orbit coupling has inverted the bands.", "r²SCAN+rVV10 can choose the wrong magnetic order, or give one to a crystal that really has none."], "caution": "Some of these results are doubtful; see the notes after them.", "structure": {"cell": {"a": 15.332, "b": 3.89, "c": 9.582, "beta": 106.21}, "sites": [["Mg", "2a", 0, 0, 0], ["Pu", "4i", 0.3256, 0, 0.642], ["Br", "4i", 0.0207, 0, 0.2908], ["Br", "4i", 0.3147, 0, 0.3308], ["Br", "4i", 0.375, 0, 0.9712]], "relaxed_in": "r²SCAN+rVV10", "starting_structure": "a calculated one from the Alexandria database"}, "values": {"refractive_index_at_long_wavelengths": 2.45, "electronic_permittivity": 5.98, "refractive_index_at_589_nm": 1.55, "refractive_index_at_589_nm_by_polarisation": {"along b": 1.17, "at 48° from c": 1.64, "at 31° from a": 2.02}, "birefringence_at_long_wavelengths": 1.011, "birefringence_at_589_nm": 0.85, "abbe_number": null, "onset_of_direct_absorption_at_1_per_μm_eV": 1.25, "onset_above_band_gap_eV": 0.02, "onset_of_direct_absorption_at_10_per_μm_eV": 1.29, "direct_absorption_at_589_nm_per_μm": 15, "efficiency_of_an_ideal_solar_cell_0.5_μm_thick_by_direct_absorption_percent": 32.2}, "ground_state": {"method": "r²SCAN+rVV10", "program": "dft", "energy_above_hull_meV_per_atom": 55, "magnetic_order": "ferromagnetic", "kind_of_order_is_decided_in_this_method": false}, "notes_on_the_results": {"notes": ["Every transition is moved up by 1.04 eV, which makes the least direct gap 1.25 eV, as in HSE06. The band gap in HSE06 is 1.22 eV, and without phonons nothing is absorbed between the two.", "The transition across r²SCAN+rVV10's least direct gap, at a point near k = (1, 0.42, −0.5), is forbidden or nearly so: its Kane energy 2|p|²/m is under 0.01 eV. No transition at that point up to 3.0 eV higher has a mean Kane energy of 1 eV. But absorption is strong just above that gap, so the transition across the least direct gap doesn't describe the edge.", "Some polarisation reaches 1 per μm at 1.25 eV, and at 2.04 eV all of them do, a spread of 0.79 eV. The first polarisation lies at 45° from c and the last at 34° from a, 85° apart.", "Up to 8 eV, the mean ε₂, smoothed by 0.1 eV, has peaks of 7.1 at 1.6 eV and 1.4 at 3.1 eV.", "Light of 589 nm lies above the direct gap, so the index there is the real part of a complex one, which we haven't tested and which can change fast with the wavelength. The mean index doesn't rise from 656 nm to 486, where it is 1.68 and 1.68, so it has no Abbe number.", "Sunlight (AM1.5G) offers 38.8 mA/cm² above the band gap of 1.22 eV, of which a film 500 nm thick on a mirror, with no reflection at its front, absorbs 37.6. With only the radiative loss of a perfect absorber with that gap, a film's efficiency would be 32.2%. That is as uncertain as the absorption near the edge.", "The shift exceeds the gap that it corrects, so the strength of the absorption near the edge is uncertain. Where that absorption is strong, the index is uncertain too, even at long wavelengths. In a magnet one shift for all transitions is crude, and those within an ion's own shell, which colour many such crystals, are missing. Local fields would lower the index and the absorption most for light polarised perpendicular to its layers. In our tests on four layered semiconductors, that index less the one within the layers was 0.2 to 0.6 too high, so a large birefringence may be half the real one, and a small one many times too small or of the wrong sign. With Pu, spin–orbit coupling could lower the edge by anything from almost nothing to about 1.2 eV, and no value from this spectrum is corrected for that. If p, d or f levels of Pu form a band edge, spin–orbit coupling mixes them, which can brighten a weak or forbidden transition, though not one that parity forbids, and can shrink the spread between polarisations. r²SCAN+rVV10 misplaces the f levels of Pu, so the transitions from or to them are unreliable.", "The remaining notes are on the crystal's structure and ground state.", "The ground state's moments on plutonium are the spins alone, without the orbital moments that spin–orbit coupling brings. The real moments on plutonium, and their order, may be quite different, or they may vanish.", "The magnetic order is undecided, since the lowest states are too close to rank with confidence."]}, "run_times": {"this_property": ["HSE06 single point with band energies, 2 runs (9 atoms, 36 k-points, bands at 8 k-points, spin-polarised): 5.8 to 11 min each on 16 vCPUs.", "PBEsol+U single point, 2 runs (9 atoms, 10 k-points, spin-polarised): 13 to 30 s each on 4 vCPUs (Intel Xeon).", "PBEsol+U search for the lowest filling of the orbitals (9 atoms, 10 k-points, spin-polarised, light settings): 31 s on 4 vCPUs (Intel Xeon).", "r²SCAN+rVV10 single point with independent-particle optics, 2 runs (9 atoms, 160 k-points, spin-polarised): 62 s (1 k-point for the optics, 37 empty bands) and 7.7 min (73 empty bands, k·p interpolation between the k-points) on 16 vCPUs (Intel Xeon).", "Together these used 6.9 vCPU-hours."]}}